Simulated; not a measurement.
{"formula": "NiIrTe6", "space_group": "R-3", "property": "Bader charges", "method": {"name": "r²SCAN, with Bader's analysis of the density", "program": "our DFT code", "known_error": "In our tests on over 100 crystals, our DFT code's and VASP's mean charges of an element differed by 0.01 e in the median, and by about 0.3 e at most, in perchlorates, where our DFT code's match a calculation with all the electrons."}, "notes": ["A Bader charge is not an oxidation state: in a salt it's usually smaller, and in an alloy it also counts how the atoms share the space.", "Our own script averages the atoms' charges, and gives any maximum of the density on a bond between two like atoms of a non-metal or metalloid to those atoms.", "Electrons between the atoms, as in an electride, count as an atom's unless the density has a maximum there.", "The values leave out spin–orbit coupling."], "values": {"mean_charges_e": {"Ni": 0.07, "Ir": -0.43, "Te": 0.06}, "mean_basin_volumes_Å3": {"Ni": 13.0, "Ir": 20.3, "Te": 27.3}}, "structure": {"cell": {"a": 6.518, "c": 16.079}, "sites": [["Ni", "3a", 0, 0, 0], ["Ir", "3b", 0, 0, 0.5], ["Te", "18f", 0.0035, 0.3095, 0.7485]], "relaxed_in": "r²SCAN", "starting_structure": "a calculated one from the Alexandria database"}, "ground_state": {"method": "r²SCAN", "program": "our DFT code", "energy_above_hull_meV_per_atom": 122, "magnetic_order": "none"}, "run_times": {"this_property": ["Our DFT code, r²SCAN single point with Bader charges (8 atoms, 448 k-points): 46 s on 4 vCPUs (Intel Xeon)."]}}